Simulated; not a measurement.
{"material": "amorphous SiO₂/largely crystalline HfO₂ with an oxide layer of 50% Li and 50% Nb", "family": "dipole layers between amorphous silica and largely crystalline hafnia", "design": {"dopant": "Li", "codopant": "Nb", "share": 50}, "added_cations_1e14_per_cm2": {"Li": 3.63, "Nb": 3.63}, "method": "Learned potentials made this structure. NEP89 quenched the two films, and PET-MAD relaxed them, and then, with every mass set to 25 u, melted the middle of the stack at 5000 K, held it at 3200 K for 4.5 ps, cooled it to 1400 K in 9 ps and then to 100 K, and relaxed it. r²SCAN at 500 eV (PAW, Γ point, dipole correction) then relaxed it for up to 12 steps, towards 0.12 eV/Å. Atoms tagged 0 stayed where the potentials put them, and those tagged 2 moved as one body. The undoped stacks' and crystalline oxides' values were calculated beforehand in the DFT code, with the same PAW files. A threshold shift is the vacuum step of a blank, which is the same stack with a layer of HfO₂, less this stack's.", "check_against_measurements": "This method missed its check: for six elements, differences between mean shifts were 0.32 V off, where 0.25 was allowed and predicting no change gives 0.44. That supports a large change's direction, and not its size. The other quantities are unchecked. No measured shift was compared for Li. No measured shift was compared for Nb.", "limits": "There is no silicon channel, gate metal or fixed charge, and the layer was put at the interface by hand. The potentials have no explicit long-range electrostatics. PET-MAD's energies favour large dipoles more than r²SCAN's do, so it probably exaggerates differences between layers. The slab's free faces can set its gap. The melt's height is fixed by an assumed volume for each oxide, which the added thickness mostly repeats.", "note": "This is one small glass. Its step scatters from glass to glass by 0.6 to 1.2 V, depending on the layer, so only the mean of many is a prediction. A state's shares are as the DFT code divides it among the atoms, and another division would give other shares.", "zero_of_the_shifts": "The blank only adds HfO₂ to HfO₂, which should shift nothing, yet its vacuum step lies 0.26 ± 0.05 V from that of the stack with no layer, for an unknown cause. So the zero of these shifts is unsure by about that much, and those from the blank were mostly more negative than the measured ones.", "threshold_shift_of_all_cells_V": {"mean": -0.575, "standard_error": 0.079, "cells": 125, "mean_from_the_stack_with_no_layer": -0.315}, "r2SCAN": {"vacuum_step_hafnia_less_silica_eV": -1.022, "slab_gap_eV": 3.209, "highest_filled_state_shares": {"Si": 0.0, "O": 0.96, "Hf": 0.04, "Li": 0.0, "Nb": 0.0}, "lowest_empty_state_shares": {"Si": 0.0, "O": 0.3, "Hf": 0.07, "Li": 0.02, "Nb": 0.61}, "threshold_shift_V": -0.831, "largest_force_left_eV_per_angstrom": 0.272, "dopants": {"Li": {"effective_coordination_number": 3.69, "oxygen_bond_angstrom": 2.008, "share_of_its_oxygens_on_Si": 0.36, "share_of_its_oxygens_on_Hf": 0.79}, "Nb": {"effective_coordination_number": 4.26, "oxygen_bond_angstrom": 1.893, "share_of_its_oxygens_on_Si": 0.33, "share_of_its_oxygens_on_Hf": 0.56}}, "Si_O_Si_bridges": 42, "oxygens_on_one_Si": 12, "O_O_bonds": 0}, "structure_from_the_learned_potentials": {"cell_angstrom": [10.5, 10.5, 28.0], "elements": "Si Si Si O O O O O Si O O O O O O O O O Si O Si O O O Si O O O O O Si O Si O O Si Si O Si Si Si O O O Si O O O Si O O Si O Si Si O O O O O O O O Si O O O Si Si O Si Si Hf O O Hf Hf O Hf O O O O O O Hf O Hf O Hf Hf O O Hf Hf O O O O Hf O O Hf O O O O Hf Hf Hf O Hf O O O O O Hf O O O O O Hf O Hf Hf O Hf O O O Hf O Hf O O O O O Hf O O O O O O O O Li O O Nb O Li O Nb Li O Nb O Li O Nb", "tags": "10100011001001011011010010101011010110001111011001101101000110010101100012212221222112122222121212221112112111221111212111212122111122222121112111111111111111111111", "positions_angstrom": [[5.411, 7.713, 11.254], [5.356, 6.507, 5.673], [5.502, 1.638, 8.964], [4.18, 5.397, 5.512], [1.628, 4.806, 5.44], [1.114, 8.47, 7.607], [4.771, 2.563, 10.056], [7.778, 4.25, 13.02], [8.049, 5.33, 5.885], [6.78, 2.412, 8.338], [2.097, 4.659, 12.304], [6.089, 2.103, 5.821], [2.906, 4.525, 7.736], [4.986, 3.792, 12.368], [0.042, 10.028, 5.808], [7.92, 10.003, 11.135], [3.846, 5.242, 10.262], [6.75, 5.894, 5.08], [2.891, 5.587, 9.008], [4.134, 7.184, 12.064], [1.043, 8.726, 6.015], [6.675, 6.747, 11.709], [2.514, 9.02, 5.456], [9.442, 9.755, 8.141], [0.482, 1.675, 9.465], [4.476, 9.098, 7.359], [5.434, 7.898, 9.654], [7.927, 3.803, 6.393], [2.24, 9.785, 12.114], [8.487, 1.21, 6.59], [0.196, 4.735, 10.18], [1.783, 1.119, 10.301], [0.017, 8.71, 8.765], [10.225, 5.017, 11.723], [3.513, 2.834, 5.799], [2.138, 0.914, 11.907], [9.18, 0.3, 11.767], [0.571, 7.324, 5.354], [4.574, 1.642, 6.172], [4.758, 7.742, 8.193], [4.877, 2.367, 11.652], [9.729, 1.206, 10.471], [5.892, 0.21, 9.628], [6.16, 1.39, 11.893], [0.358, 5.767, 5.793], [0.59, 3.25, 9.738], [0.833, 9.014, 10.1], [5.62, 6.753, 7.256], [9.351, 6.058, 8.319], [1.386, 5.704, 9.686], [9.23, 4.93, 9.448], [4.083, 9.208, 5.778], [3.712, 5.524, 14.348], [0.166, 6.131, 12.862], [9.804, 0.37, 7.012], [9.594, 7.433, 9.106], [4.896, 7.964, 5.054], [0.142, 5.61, 7.414], [4.504, 1.344, 7.777], [5.612, 9.23, 11.879], [0.488, 5.511, 14.29], [0.369, 1.413, 7.717], [4.37, 0.25, 5.354], [7.986, 3.654, 14.558], [9.456, 5.36, 5.058], [1.062, 7.356, 12.265], [3.315, 7.041, 8.359], [0.965, 8.874, 11.708], [6.393, 10.464, 11.14], [8.207, 6.273, 7.205], [3.06, 4.377, 6.113], [7.349, 2.369, 6.802], [0.679, 1.489, 14.966], [10.006, 5.3, 22.89], [6.51, 8.107, 22.945], [8.317, 5.886, 18.539], [1.26, 9.258, 22.514], [10.008, 0.05, 22.891], [8.257, 4.007, 22.519], [6.457, 1.499, 19.292], [1.258, 7.788, 21.124], [1.257, 5.264, 20.932], [3.007, 5.3, 22.886], [10.026, 9.375, 18.254], [8.184, 5.111, 15.265], [3.008, 1.424, 21.416], [0.938, 8.365, 15.87], [8.26, 9.257, 22.519], [6.505, 2.857, 22.946], [6.507, 1.421, 21.421], [1.258, 4.008, 22.514], [8.256, 2.536, 21.132], [7.966, 1.436, 16.972], [3.009, 6.674, 21.416], [8.18, 2.526, 18.526], [4.767, 0.013, 20.933], [9.308, 4.136, 17.805], [3.009, 8.11, 22.941], [4.764, 5.264, 20.934], [4.759, 4.008, 22.516], [1.398, 0.602, 16.833], [4.424, 0.831, 16.864], [9.469, 8.676, 16.516], [8.259, 7.787, 21.13], [1.089, 1.548, 12.983], [3.934, 2.878, 14.85], [8.257, 5.261, 20.936], [7.845, 0.805, 15.058], [2.995, 4.395, 15.854], [2.504, 9.386, 16.276], [4.761, 7.788, 21.128], [10.006, 1.422, 21.419], [5.436, 6.554, 17.042], [1.612, 5.608, 16.928], [5.484, 9.238, 18.324], [6.842, 2.613, 14.888], [8.258, 0.012, 20.936], [10.269, 4.821, 16.042], [6.508, 5.298, 22.893], [9.961, 1.506, 19.237], [5.889, 0.282, 14.365], [9.202, 6.942, 13.188], [1.257, 0.013, 20.932], [0.992, 0.24, 18.764], [10.011, 8.11, 22.942], [5.026, 5.331, 18.737], [4.762, 9.258, 22.517], [1.256, 2.537, 21.125], [1.39, 6.939, 18.399], [3.118, 6.401, 19.21], [6.539, 6.563, 19.392], [10.08, 6.598, 19.333], [6.51, 6.672, 21.42], [4.759, 2.538, 21.126], [10.008, 6.673, 21.418], [6.509, 0.048, 22.895], [3.01, 0.05, 22.884], [4.416, 8.676, 15.764], [3.006, 2.86, 22.94], [4.076, 4.167, 17.45], [4.798, 0.536, 18.84], [2.924, 1.084, 19.278], [10.009, 2.86, 22.943], [1.288, 3.255, 15.807], [3.616, 1.515, 12.235], [8.674, 1.208, 12.998], [7.84, 7.853, 17.757], [2.692, 0.322, 14.731], [6.446, 7.169, 14.422], [8.955, 3.033, 12.055], [9.693, 6.621, 16.83], [6.876, 4.217, 18.563], [3.713, 5.253, 12.304], [9.437, 2.914, 14.908], [8.427, 9.14, 19.448], [2.175, 8.892, 18.231], [7.523, 6.202, 13.326], [4.711, 6.793, 15.147], [7.507, 9.323, 15.798], [4.377, 1.148, 15.042], [9.769, 0.057, 15.317], [5.534, 8.965, 13.921], [10.164, 9.633, 12.298], [6.116, 8.288, 16.886]]}, "structure_after_r2SCAN": {"cell_angstrom": [10.5, 10.5, 28.0], "elements": "Si Si Si O O O O O Si O O O O O O O O O Si O Si O O O Si O O O O O Si O Si O O Si Si O Si Si Si O O O Si O O O Si O O Si O Si Si O O O O O O O O Si O O O Si Si O Si Si Hf O O Hf Hf O Hf O O O O O O Hf O Hf O Hf Hf O O Hf Hf O O O O Hf O O Hf O O O O Hf Hf Hf O Hf O O O O O Hf O O O O O Hf O Hf Hf O Hf O O O Hf O Hf O O O O O Hf O O O O O O O O Li O O Nb O Li O Nb Li O Nb O Li O Nb", "tags": "10100011001001011011010010101011010110001111011001101101000110010101100012212221222112122222121212221112112111221111212111212122111122222121112111111111111111111111", "positions_angstrom": [[5.464, 7.763, 11.226], [5.356, 6.507, 5.673], [5.521, 1.623, 8.945], [4.18, 5.397, 5.512], [1.628, 4.806, 5.44], [1.114, 8.47, 7.607], [4.805, 2.574, 10.011], [7.936, 4.412, 12.905], [8.049, 5.33, 5.885], [6.78, 2.412, 8.338], [2.362, 4.42, 12.279], [6.089, 2.103, 5.821], [2.906, 4.525, 7.736], [5.234, 3.856, 12.264], [0.042, 10.028, 5.808], [8.037, 10.021, 11.121], [3.93, 5.253, 10.202], [6.75, 5.894, 5.08], [2.924, 5.584, 8.993], [4.186, 7.21, 12.002], [1.043, 8.726, 6.015], [6.741, 6.825, 11.698], [2.514, 9.02, 5.456], [9.442, 9.755, 8.141], [0.609, 1.676, 9.4], [4.476, 9.098, 7.359], [5.47, 7.924, 9.624], [7.927, 3.803, 6.393], [2.394, 9.866, 11.979], [8.487, 1.21, 6.59], [0.241, 4.727, 10.141], [1.991, 1.208, 10.171], [0.017, 8.71, 8.765], [10.452, 5.017, 11.719], [3.513, 2.834, 5.799], [2.343, 0.992, 11.768], [9.333, 0.316, 11.682], [0.571, 7.324, 5.354], [4.574, 1.642, 6.172], [4.758, 7.742, 8.193], [5.06, 2.427, 11.584], [9.919, 1.089, 10.359], [5.962, 0.202, 9.588], [6.336, 1.448, 11.796], [0.358, 5.767, 5.793], [0.627, 3.245, 9.715], [0.9, 9.074, 10.032], [5.62, 6.753, 7.256], [9.351, 6.058, 8.319], [1.431, 5.7, 9.664], [9.262, 4.949, 9.467], [4.083, 9.208, 5.778], [3.98, 5.561, 14.232], [0.327, 6.249, 12.742], [9.804, 0.37, 7.012], [9.61, 7.43, 9.119], [4.896, 7.964, 5.054], [0.142, 5.61, 7.414], [4.504, 1.344, 7.777], [5.701, 9.284, 11.831], [0.775, 5.673, 14.136], [0.369, 1.413, 7.717], [4.37, 0.25, 5.354], [8.264, 3.784, 14.401], [9.456, 5.36, 5.058], [1.26, 7.412, 12.112], [3.315, 7.041, 8.359], [1.114, 8.945, 11.622], [6.514, 10.496, 11.089], [8.207, 6.273, 7.205], [3.06, 4.377, 6.113], [7.349, 2.369, 6.802], [1.112, 1.51, 14.864], [10.426, 5.404, 22.633], [6.929, 8.211, 22.688], [8.71, 5.946, 18.307], [1.679, 9.362, 22.257], [10.428, 0.154, 22.634], [8.676, 4.111, 22.262], [6.86, 1.588, 19.033], [1.678, 7.892, 20.867], [1.676, 5.367, 20.675], [3.426, 5.404, 22.629], [10.392, 9.448, 18.015], [8.457, 5.218, 15.158], [3.428, 1.528, 21.159], [1.296, 8.457, 15.573], [8.68, 9.361, 22.262], [6.924, 2.961, 22.689], [6.927, 1.525, 21.164], [1.677, 4.112, 22.257], [8.675, 2.64, 20.875], [8.448, 1.544, 16.767], [3.428, 6.778, 21.159], [8.594, 2.61, 18.324], [5.186, 0.117, 20.676], [9.722, 4.206, 17.614], [3.428, 8.214, 22.684], [5.183, 5.368, 20.677], [5.178, 4.112, 22.259], [1.82, 0.679, 16.655], [4.743, 0.888, 16.612], [9.856, 8.746, 16.271], [8.678, 7.891, 20.873], [1.275, 1.669, 12.805], [4.302, 2.921, 14.696], [8.677, 5.364, 20.679], [8.203, 0.888, 14.878], [3.359, 4.406, 15.74], [2.863, 9.424, 16.055], [5.18, 7.892, 20.871], [10.425, 1.526, 21.162], [5.692, 6.639, 16.837], [1.999, 5.651, 16.747], [5.911, 9.35, 17.989], [7.184, 2.694, 14.788], [8.677, 0.115, 20.679], [10.632, 4.889, 15.861], [6.927, 5.402, 22.636], [10.394, 1.591, 19.003], [6.25, 0.342, 14.199], [9.377, 7.033, 13.011], [1.676, 0.117, 20.675], [1.392, 0.292, 18.557], [10.431, 8.213, 22.685], [5.428, 5.408, 18.516], [5.181, 9.362, 22.26], [1.675, 2.641, 20.868], [1.776, 6.982, 18.21], [3.529, 6.488, 18.979], [6.945, 6.66, 19.137], [10.46, 6.699, 19.104], [6.929, 6.775, 21.163], [5.178, 2.642, 20.87], [10.427, 6.776, 21.161], [6.928, 0.152, 22.638], [3.429, 0.154, 22.628], [4.734, 8.787, 15.493], [3.426, 2.964, 22.683], [4.463, 4.175, 17.31], [5.21, 0.614, 18.573], [3.334, 1.142, 19.031], [10.428, 2.963, 22.686], [1.619, 3.319, 15.647], [3.822, 1.547, 12.195], [8.928, 1.276, 12.894], [8.196, 7.854, 17.431], [2.957, 0.383, 14.512], [6.718, 7.305, 14.431], [10.236, 2.958, 12.607], [10.132, 6.7, 16.64], [7.279, 4.307, 18.322], [3.88, 5.225, 12.219], [9.792, 3.119, 14.575], [8.822, 9.24, 19.209], [2.534, 8.932, 17.999], [7.702, 6.286, 13.249], [4.9, 6.917, 14.948], [7.922, 9.415, 15.561], [4.69, 1.175, 14.792], [10.158, 0.176, 15.141], [5.845, 9.039, 13.79], [10.311, 9.655, 12.26], [6.508, 8.306, 16.583]]}, "run_times": ["melt and quench of 2 cells with the learned potential PET-MAD, 64 runs (164 atoms): 2,127 to 5,883 s each on 4 vCPUs (AMD EPYC, Intel Xeon).", "r²SCAN relaxation, 125 runs (164 atoms): 100 to 627 s each on 16 vCPUs (AMD EPYC, Intel Xeon).", "HSE06 single point, 4 runs (164 atoms): 667 to 823 s each on 16 vCPUs (AMD EPYC, Intel Xeon)."]}